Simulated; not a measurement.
{"formula": "MgAl2(AsO4)2(OH)2·8H2O", "space_group": "P-1", "property": "relaxed structure and formation energy", "method": {"name": "r²SCAN", "program": "dft", "known_error": "On oxides and halides in our tests, it missed measured formation enthalpies by 0.07 eV per atom and volumes by 1% on average. Its competing phases and elements may have used one too. Put on one zero, their energies agreed within 0.13 meV per atom in nine of ten, but about one magnetic run in fifty ended in another state."}, "notes": ["The hull is built from a list of measured and predicted phases of these elements, in the same method. Most of those were relaxed by a learned potential and then loosely by DFT, which in a few left the potential's cell as it was.", "The formation energy leaves out zero-point energy, which matters with so much hydrogen.", "A label such as Al1 counts that element's sites, in the structure's order.", "Our list of phases has no other structure of this formula, so none was compared.", "The gap in r²SCAN is typically 20 to 30% too narrow, by our tests."], "structure": {"cell": {"a": 5.381, "b": 6.982, "c": 10.35, "alpha": 97.6, "beta": 101.93, "gamma": 110.14}, "sites": [["Mg", "1a", 0, 0, 0], ["Al", "1f", 0.5, 0, 0.5], ["Al", "1h", 0.5, 0.5, 0.5], ["H", "2i", 0.0628, 0.585, 0.2588], ["H", "2i", 0.0933, 0.6492, 0.8193], ["H", "2i", 0.183, 0.671, 0.5124], ["H", "2i", 0.1927, 0.3955, 0.9492], ["H", "2i", 0.3147, 0.9426, 0.2046], ["H", "2i", 0.3141, 0.4046, 0.1014], ["H", "2i", 0.3403, 0.5037, 0.722], ["H", "2i", 0.4158, 0.3127, 0.6751], ["H", "2i", 0.4743, 0.9974, 0.8804], ["As", "2i", 0.0169, 0.9268, 0.6664], ["O", "2i", 0.1055, 0.5103, 0.8069], ["O", "2i", 0.1033, 0.9052, 0.828], ["O", "2i", 0.1295, 0.3134, 0.4366], ["O", "2i", 0.1876, 0.9356, 0.3496], ["O", "2i", 0.2441, 0.3139, 0.0121], ["O", "2i", 0.3095, 0.061, 0.6272], ["O", "2i", 0.329, 0.9547, 0.113], ["O", "2i", 0.3731, 0.7157, 0.5085], ["O", "2i", 0.4808, 0.4686, 0.6866]], "relaxed_in": "r²SCAN", "before_relaxation": {"source": "a measured one from the Crystallography Open Database", "space_group": "P-1", "cell": {"a": 5.436, "b": 7.075, "c": 10.5, "alpha": 97.7, "beta": 102.02, "gamma": 110.29}, "sites": [["Mg", "1a", 0, 0, 0], ["Al", "1f", 0.5, 0, 0.5], ["Al", "1h", 0.5, 0.5, 0.5], ["H", "2i", 0.047, 0.584, 0.272], ["H", "2i", 0.08, 0.639, 0.816], ["H", "2i", 0.18, 0.639, 0.5], ["H", "2i", 0.195, 0.411, 0.964], ["H", "2i", 0.263, 0.95, 0.191], ["H", "2i", 0.29, 0.404, 0.1], ["H", "2i", 0.334, 0.505, 0.71], ["H", "2i", 0.39, 0.319, 0.66], ["H", "2i", 0.475, 0.996, 0.884], ["As", "2i", 0.0169, 0.9279, 0.6669], ["O", "2i", 0.0981, 0.5051, 0.8076], ["O", "2i", 0.1033, 0.9118, 0.8275], ["O", "2i", 0.1298, 0.3115, 0.4334], ["O", "2i", 0.1881, 0.9367, 0.3503], ["O", "2i", 0.2411, 0.313, 0.0122], ["O", "2i", 0.3092, 0.0603, 0.6268], ["O", "2i", 0.331, 0.9565, 0.1124], ["O", "2i", 0.3721, 0.7153, 0.5075], ["O", "2i", 0.4778, 0.4693, 0.6851]]}}, "values": {"formation_energy_eV_per_atom": -1.503, "energy_above_hull_meV_per_atom": 0, "cohesive_energy_eV_per_atom": 4.13, "band_gap_eV": 5.04, "gap_is_direct": false, "least_direct_gap_eV": 5.13, "density_g_per_cm3": 2.55, "volume_Å3_per_atom": 8.5, "magnetic_order": "none", "dimensions_of_bonding": 3, "is_polar": false, "nearest_neighbours_Å": {"H–O": 0.97, "As–O": 1.68, "Al–O": 1.85, "Mg–O": 2.06}, "neighbours": {"Mg": "6 O (2 at 2.06, 2 at 2.07 and 2 at 2.10 Å) [MgO₆ octahedron]", "Al1 and Al2": "6 O at 1.85 to 1.99 Å [AlO₆ octahedron, angles 87 to 93°]", "H1": "1 O at 0.97 Å, facing 1 O at 2.31 Å (O–H···O 128°)", "H2, H3, H4, H5 and H9": "1 O at 0.97 to 0.99 Å, facing 1 O at 1.76 to 1.90 Å (O–H···O 158 to 172°)", "H6": "1 O at 0.97 Å, facing 1 O at 2.15 Å (O–H···O 162°)", "H7 and H8": "1 O at 0.99 to 1.00 Å, facing 1 O at 1.62 to 1.69 Å (O–H···O 164 to 169°)", "As": "4 O (1 at 1.68 and 3 at 1.69 Å) [AsO₄ tetrahedron]", "O1": "2 H at 0.97 and 0.99 Å (107° apart)", "O2": "1 As at 1.68 Å and 1 Mg at 2.07 Å", "O3 and O4": "1 As at 1.69 Å and 1 Al at 1.88 to 1.91 Å (As–O–Al 125 to 131°)", "O5 and O7": "2 H at 0.97 to 0.98 Å (105 to 107° apart) and 1 Mg at 2.06 to 2.10 Å", "O6": "1 H at 1.62 Å (bonded to another atom), 1 As at 1.69 Å and 1 Al at 1.92 Å (As–O–Al 135°)", "O8": "1 H at 0.97 Å and 2 Al at 1.85 and 1.88 Å (Al–O–Al 138°)", "O9": "2 H at 0.99 and 1.00 Å (104° apart) and 1 Al at 1.99 Å"}, "shortest_distances_of_other_pairs_Å": {"Al–Al": 3.49}, "lowest_mixture_of_other_formulas": [{"formula": "AlAsO4·2H2O", "space_group": "Pbca", "share_of_atoms": 0.39, "formation_energy_eV_per_atom": -1.635, "structure_is_from": "the Materials Project"}, {"formula": "Mg3(AsO4)2·8H2O", "space_group": "C2/m", "share_of_atoms": 0.301, "formation_energy_eV_per_atom": -1.48, "structure_is_by_analogy": true}, {"formula": "H2O", "space_group": "Cmc2_1", "share_of_atoms": 0.195, "formation_energy_eV_per_atom": -1.045, "structure_is_from": "the Materials Project"}, {"formula": "Al(OH)3", "space_group": "P2_12_12_1", "share_of_atoms": 0.114, "formation_energy_eV_per_atom": -1.881, "structure_is_from": "the Materials Project"}], "energy_above_that_mixture_meV_per_atom": -1}, "measured": ["Measured at an unlisted temperature: a = 5.436 Å, b = 7.075 Å, c = 10.500 Å, α = 97.70°, β = 102.02° and γ = 110.29° (Meisser et al., European Journal of Mineralogy, 2012; COD 9015062). The relaxed volume is 3.5% smaller. In the measured cell, the relaxed fractional coordinates put every atom but H within 0.05 Å of its measured place, and every H within 0.32 Å. A measured place of H is often rough, above all where it was found with X-rays, which hardly see H and put it too near the atom that it is bonded to.", "Measured: density 2.46 g/cm³ (maghrebite, triclinic, X-ray density from cell).", "Measured: volume 8.80 Å³/atom (diffraction)."], "notes_on_the_results": {"notes": ["DFT reaches this structure both by itself and after a learned potential has taken the relaxation's first steps. No distortion of lower symmetry was looked for, except any that an order of spins or orbitals brings, so the crystal may be unstable against one.", "Through its 6 O, Mg shares corners with 2 As. Through its 6 O, Al1 shares corners with 2 Al (Al–O–Al 138°) and 4 As. Through its 6 O, Al2 shares corners with 2 Al (Al–O–Al 138°) and 2 As. Through its 4 O, As shares corners with 1 Mg and 3 Al.", "The formation energy is relative to hcp Mg, fcc Al, H₂ molecules, black As (not its usual form) and O₂ molecules.", "The Al(OH)₃ in the mixture lies 4 meV per atom below a measured form, which is in space group P2_1/c (COD 1200016).", "The relaxed crystal is itself among the listed phases, one from the Materials Project, and the Materials Project or the COD lists a sample in its space group.", "No moments survive from a start with parallel spins.", "The band gap is indirect, from the zone-boundary point k = (0, 0.5, −0.5) to Γ. The least direct gap lies at Γ. Here k is in the reciprocal axes of the conventional cell."]}, "run_times": {"relaxation_and_ground_state": ["The learned potential PET-MAD, first guess at the structure, which DFT may not use (41 atoms): 21 s on 4 vCPUs (Intel Xeon).", "r²SCAN single point, 2 runs (41 atoms, 30 k-points, spin-polarised): 7 to 8 s each on 16 vCPUs (AMD EPYC).", "r²SCAN relaxation, 3 runs (41 atoms): from 14 s (24 k-points, 8 steps) to 18 s (126 k-points, 2 steps) on 16 vCPUs (AMD EPYC), summing to 48 s.", "r²SCAN single point with band energies, 2 runs (41 atoms, 30 k-points): 11 s (bands at 29 k-points) and 18 s (bands at 110 k-points) on 16 vCPUs (AMD EPYC).", "Together these used 26 vCPU-minutes."]}}